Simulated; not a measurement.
{"material": "Cmcm SrSn(010) on Pmmn CuTe(001)", "family": "joints between two conductors", "design": {"substrate": "CuTe", "film": "SrSn", "fit": 1}, "method": "One abrupt interface between two stoichiometric slabs in vacuum, at 0 K, with the film strained to the substrate. Indices are on the axes of each space group's standard setting. Each crystal was relaxed beforehand in r²SCAN+rVV10 in VASP. The learned potential PET-MAD ranked its faces and endings, and with D3 chose the arrangement, and but for magnetic metals and some other magnets set the film's thinning and inner displacements and each slab's far face, which DFT holds as they are. r²SCAN+rVV10 in our DFT code (PAW, 480 eV, dipole correction) relaxed up to 6 Å on each side of the interface, and the same atoms of each slab alone, for up to three pairs of endings. The values are those of the pair with the highest work of separation less the cost of its two cuts, which is the potential's less what the bare slabs gain in DFT.", "check_against_measurements": {"summary": "The works were compared with published values for 30 pairs. The 6 pairs of solid elements, whose values rest on estimated surface energies, were 0.27 J/m² off (root mean square), but the 24 of a metal on a carbide, nitride or boride, mostly measured as liquid drops and then raised by 28% (the median by which the solid metals' calculated surface energies exceed their liquids' measured surface tensions), were 1.3 J/m² too high on average, and their differences hardly beat predicting none (1.15 against 1.26 J/m²). The work functions of 41 faces, nearly all of elements, were 0.31 eV off, and 0.11 eV too low on average. Works between other compounds, and the distance, are unchecked. About a fifth of the library was added after this comparison: most of its magnets, ordered alloys and semimetals, every crystal of over 24 atoms, and those with Pr, Nd or a noble gas.", "properties": {"work of separation": {"bar": "missed, with an error in a change of 1.18 J/m², against a bar of 0.45 and 1.44 for predicting no change", "least_change_taken_as_resolved": "1.45 J/m²"}, "contact potential": {"bar": "missed, with an error in a change of 0.41 eV, against a bar of 0.30 and 0.82 for predicting no change", "least_change_taken_as_resolved": "0.45 eV"}}}, "warnings": ["Nothing tests how far the two crystals would react in time, or whether this interface could be grown. Other faces, endings or oxygen contents can give very different values."], "substrate": {"formula": "CuTe", "space_group": "Pmmn", "lattice_lengths_A": [3.195, 3.984, 7.101], "face": "(001)", "cells_in_the_ending": 1, "outer_planes_before_relaxing": "Te, Cu at 1.7 Å, Cu at 2.2 Å", "on_the_relaxed_bare_face": "each element's outermost atom lies at a depth of 0.0 Å for Te and 1.7 Å for Cu", "bare_work_function_eV": 4.65}, "film": {"formula": "SrSn", "space_group": "Cmcm", "lattice_lengths_A": [5.071, 12.067, 4.5], "face": "(010)", "cells_in_the_ending": 1, "outer_planes_before_relaxing": "Sr, Sn at 0.7 Å, Sn at 2.6 Å", "on_the_relaxed_bare_face": "each element's outermost atom lies at a depth of 0.0 Å for Sr and 0.5 Å for Sn", "note": "The lattice lengths are the unstrained crystal's, and the bare levels the strained film's.", "bare_work_function_eV": 2.08}, "fit": "4 cells of SrSn(010) on 7 of CuTe(001), with [001] along [120], in 89.1 Å² and 88 atoms; the film is strained by +2.4% and −4.7% in the plane and +0.8% along its normal", "values": {"work_of_separation_J_per_m2": 0.89, "shortest_distance_across_A": 3.2, "contact_potential_eV": -2.57}, "standard_errors": {}, "definitions": {"work_of_separation_J_per_m2": "The energy to part the interface into two relaxed slabs, with the film still strained.", "shortest_distance_across_A": "The shortest distance between an atom of the substrate and one of the film.", "contact_potential_eV": "The film's work function less the substrate's, on the bare faces that join."}, "search": ["the learned potential PET-MAD, with D3's dispersion, relaxed 32 placings, and has a work of separation of 0.90 J/m² for this one", "CuTe ends, before relaxing and in one cell of its face, in Te, Cu at 1.7 Å, Cu at 2.2 Å", "SrSn ends, before relaxing and in one cell of its face, in Sr, Sn at 0.7 Å, Sn at 2.6 Å"], "other_endings": [], "bonding": "shortest distance across 3.20 Å (Sr–Te, the film's atom first); contacts within 1.17 times their covalent radii and 0.7 Å of both atoms' shortest: Sr–Te 10.1 per nm² at 3.20–3.56 Å", "structure": {"cell_A": [[3.195, 7.969, 0.0], [-9.585, 3.984, 0.0], [0.0, 0.0, 38.4]], "symbols": "Te Cu Cu Te Te Cu Cu Te Te Cu Cu Te Te Cu Cu Te Te Cu Cu Te Te Cu Cu Te Te Cu Cu Te Te Cu Cu Te Te Cu Cu Te Te Cu Cu Te Te Cu Cu Te Te Cu Cu Te Te Cu Cu Te Te Cu Cu Te Sr Sn Sn Sr Sr Sn Sn Sr Sr Sn Sn Sr Sr Sn Sn Sr Sr Sn Sn Sr Sr Sn Sn Sr Sr Sn Sn Sr Sr Sn Sn Sr", "substrate_atoms": 56, "positions_from_the_learned_potential_A": [[-4.79, 3.97, 7.68], [-4.79, 5.96, 9.35], [-6.38, 3.98, 9.86], [-6.39, 5.97, 11.52], [-4.82, 3.98, 14.58], [-4.93, 5.98, 16.18], [-6.41, 3.96, 16.77], [-6.31, 5.94, 18.49], [-4.79, 7.96, 7.68], [-4.79, 9.95, 9.35], [-6.38, 7.96, 9.86], [-6.39, 9.95, 11.52], [-4.83, 7.98, 14.57], [-4.87, 9.95, 16.23], [-6.44, 7.95, 16.79], [-6.41, 9.94, 18.48], [-1.6, 3.97, 7.68], [-1.6, 5.96, 9.35], [-3.19, 3.98, 9.86], [-3.2, 5.97, 11.52], [-1.58, 3.96, 14.59], [-1.44, 5.98, 16.16], [-3.21, 3.98, 16.68], [-3.18, 5.99, 18.25], [-1.6, 7.96, 7.68], [-1.6, 9.95, 9.35], [-3.19, 7.96, 9.86], [-3.2, 9.95, 11.52], [-1.58, 7.98, 14.57], [-1.59, 9.96, 16.23], [-3.2, 7.98, 16.66], [-3.23, 9.91, 18.39], [-7.99, 3.97, 7.68], [-7.99, 5.96, 9.35], [-6.38, 11.94, 9.86], [-0.0, 1.98, 11.52], [-8.01, 3.99, 14.63], [-7.96, 5.96, 16.3], [3.16, 7.96, 16.79], [-0.01, 2.0, 18.48], [-7.99, 7.96, 7.68], [1.6, 5.96, 9.35], [0.01, 3.98, 9.86], [-0.0, 5.97, 11.52], [1.59, 3.97, 14.63], [1.55, 5.98, 16.26], [0.03, 3.99, 16.8], [-0.07, 6.01, 18.48], [1.6, 7.96, 7.68], [-1.6, 1.98, 9.35], [0.01, 7.96, 9.86], [-3.2, 1.98, 11.52], [1.61, 7.97, 14.62], [-1.58, 2.0, 16.25], [0.03, 8.0, 16.77], [-3.22, 2.04, 18.42], [-1.74, 2.96, 30.72], [1.46, 3.96, 30.21], [-4.14, 3.96, 28.22], [-0.94, 4.95, 27.49], [-4.14, 3.95, 24.74], [-0.96, 5.0, 24.15], [-1.7, 3.01, 22.22], [1.51, 3.96, 20.79], [-6.53, 4.95, 30.72], [-3.33, 5.95, 30.21], [0.66, 1.97, 28.22], [-5.74, 6.94, 27.49], [0.67, 2.0, 24.66], [-5.71, 6.93, 24.14], [-6.55, 4.95, 22.22], [-3.35, 5.96, 21.43], [-0.14, 6.94, 30.72], [3.06, 7.94, 30.21], [-2.54, 7.94, 28.22], [0.65, 8.94, 27.49], [-2.53, 7.97, 24.74], [0.68, 8.97, 24.12], [-0.12, 6.96, 22.22], [3.05, 7.96, 21.16], [-4.93, 8.93, 30.72], [-1.74, 9.93, 30.21], [2.25, 5.95, 28.22], [-4.14, 10.93, 27.49], [2.25, 5.94, 24.66], [-4.15, 10.92, 24.13], [-4.94, 8.93, 22.23], [-1.71, 9.94, 21.3]], "relaxed_positions_A": [[-4.79, 3.97, 7.68], [-4.79, 5.96, 9.35], [-6.38, 3.98, 9.86], [-6.39, 5.97, 11.52], [-4.82, 3.97, 14.63], [-4.94, 5.98, 16.22], [-6.43, 3.95, 16.78], [-6.38, 5.94, 18.49], [-4.79, 7.96, 7.68], [-4.79, 9.95, 9.35], [-6.38, 7.96, 9.86], [-6.39, 9.95, 11.52], [-4.84, 7.97, 14.62], [-4.87, 9.95, 16.24], [-6.45, 7.95, 16.81], [-6.42, 9.93, 18.49], [-1.6, 3.97, 7.68], [-1.6, 5.96, 9.35], [-3.19, 3.98, 9.86], [-3.2, 5.97, 11.52], [-1.57, 3.97, 14.61], [-1.44, 5.98, 16.19], [-3.19, 3.98, 16.7], [-3.18, 5.98, 18.28], [-1.6, 7.96, 7.68], [-1.6, 9.95, 9.35], [-3.19, 7.96, 9.86], [-3.2, 9.95, 11.52], [-1.58, 7.99, 14.61], [-1.58, 9.96, 16.26], [-3.21, 7.98, 16.68], [-3.24, 9.92, 18.4], [-7.99, 3.97, 7.68], [-7.99, 5.96, 9.35], [-6.38, 11.94, 9.86], [-0.0, 1.98, 11.52], [-8.03, 3.98, 14.65], [-7.96, 5.96, 16.29], [3.16, 7.96, 16.81], [-0.01, 1.99, 18.49], [-7.99, 7.96, 7.68], [1.6, 5.96, 9.35], [0.01, 3.98, 9.86], [-0.0, 5.97, 11.52], [1.58, 3.97, 14.64], [1.54, 5.97, 16.27], [0.04, 3.98, 16.81], [-0.04, 6.01, 18.48], [1.6, 7.96, 7.68], [-1.6, 1.98, 9.35], [0.01, 7.96, 9.86], [-3.2, 1.98, 11.52], [1.62, 7.96, 14.63], [-1.58, 2.0, 16.23], [0.04, 8.0, 16.79], [-3.17, 2.03, 18.44], [-1.73, 2.97, 30.79], [1.47, 3.97, 30.28], [-4.13, 3.97, 28.29], [-0.93, 4.96, 27.56], [-4.13, 3.95, 24.79], [-0.96, 4.99, 24.21], [-1.69, 3.01, 22.26], [1.51, 3.96, 20.88], [-6.52, 4.96, 30.79], [-3.32, 5.96, 30.28], [0.67, 1.98, 28.29], [-5.73, 6.96, 27.56], [0.67, 2.0, 24.71], [-5.7, 6.93, 24.19], [-6.55, 4.94, 22.28], [-3.34, 5.96, 21.47], [-0.13, 6.95, 30.79], [3.07, 7.95, 30.28], [-2.53, 7.96, 28.29], [0.66, 8.95, 27.56], [-2.52, 7.96, 24.79], [0.68, 8.97, 24.17], [-0.11, 6.95, 22.28], [3.05, 7.96, 21.2], [-4.92, 8.95, 30.79], [-1.73, 9.94, 30.28], [2.26, 5.96, 28.29], [-4.13, 10.94, 27.56], [2.25, 5.94, 24.71], [-4.14, 10.92, 24.19], [-4.94, 8.93, 22.26], [-1.71, 9.94, 21.35]], "largest_force_eV_per_A": 0.044}, "run_times": ["structure search with the learned potential PET-MAD and D3 (88 atoms): 85 s on 16 vCPUs (AMD EPYC).", "r²SCAN+rVV10 relaxation of a slab in our DFT code, 2 runs (56 to 88 atoms): 60 to 150 s each on 16 vCPUs (AMD EPYC).", "r²SCAN+rVV10 single point of a slab in our DFT code, 3 runs (32 to 88 atoms): 12 to 237 s each on 16 vCPUs (AMD EPYC).", "r²SCAN+rVV10 relaxation of a slab in our DFT code (32 atoms): 61 s on 16 vCPUs (AMD EPYC)."]}